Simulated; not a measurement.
{"formula": "AgInTeS4", "space_group": "Imma", "property": "orbital make-up of the electronic states", "method": {"name": "r²SCAN, with Löwdin's projections of the states", "program": "our DFT code", "known_error": "In our tests on 61 crystals, our DFT code and VASP agreed within 0.05 eV on a centre and 1 point on a share nine times in ten, but another choice of orbitals often changes a share by 10 to 60% of itself, and typically moves a centre by 0.1 eV, or by 0.3 for an early metal's d and 0.7 for a metal's p."}, "notes": ["Our DFT code projects the states on free atoms' orbitals, made orthogonal by Löwdin's method, and our own script averages over energy, so counts and shares are approximate.", "A shell's centre is the mean energy of the middle 80% of its filled states, over all its element's atoms, and its marks are the means around their 10% and 90% points. Its count includes its share of the bonds, so a formally empty shell has one too.", "Energies are from the valence-band top, and states are counted down to −12 eV, or −17 for In 5s, In 5p, Te 5s, Te 5p and S 3p. A shell may have gaps between its marks, so its centre is a mean and needn't be a level. Weight in a distant band can pull a mark far out, and the centre too.", "The shares of the highest filled and the lowest empty state are means over any states that are degenerate with them. Those within 0.3 eV can differ, since a flatter band nearby can outweigh that state.", "The rest of the states lies in shells that aren't named, such as most elements' outer s, or in no orbital, as between the atoms. Most metals' empty p shells aren't projected on, so their neighbours' counts and shares take in part of that weight.", "These states are calculated without spin–orbit coupling, which would split In 5p and Te 5p.", "The remaining notes are on the crystal's structure and ground state.", "r²SCAN puts Cu's and Ag's filled d levels too high, so such a compound's gap is typically 0.6 to 1.1 eV too narrow, and can close."], "structure": {"cell": {"a": 7.687, "b": 7.766, "c": 11.108}, "sites": [["Ag", "4e", 0, 0.25, 0.6361], ["In", "4c", 0.25, 0.25, 0.25], ["Te", "4a", 0, 0, 0], ["S", "8h", 0, 0.0213, 0.2416], ["S", "8i", 0.2429, 0.25, 0.0088]], "relaxed_in": "r²SCAN", "starting_structure": "a calculated one from the Alexandria database"}, "values": {"filled_shells": {"Ag 4d": {"electrons_per_atom": 9.8, "centre_eV": -3.01, "lower_mark_eV": -4.2, "upper_mark_eV": -1.1}, "In 5s": {"electrons_per_atom": 0.9, "centre_eV": -6.39, "lower_mark_eV": -13.2, "upper_mark_eV": -3.7}, "In 5p": {"electrons_per_atom": 1.6, "centre_eV": null, "lower_mark_eV": null, "upper_mark_eV": -1.9}, "Te 5s": {"electrons_per_atom": 2.0, "centre_eV": -11.07, "lower_mark_eV": -14.9, "upper_mark_eV": -1.7}, "Te 5p": {"electrons_per_atom": 3.0, "centre_eV": null, "lower_mark_eV": null, "upper_mark_eV": -2.6}, "S 3p": {"electrons_per_atom": 4.7, "centre_eV": -2.7, "lower_mark_eV": -5.5, "upper_mark_eV": -0.5}}, "shares_within_0.3_eV_of_the_valence_band_top_percent": {"S 3p": 75, "Te 5s": 11, "Ag 4d": 10, "Te 5p": 1, "the rest": 3}, "shares_within_0.3_eV_of_the_conduction_band_bottom_percent": {"Te 5p": 49, "S 3p": 28, "In 5p": 4, "In 5s": 3, "Ag 4d": 1, "the rest": 15}, "shares_of_the_highest_filled_state_percent": {"S 3p": 75, "Te 5s": 13, "Ag 4d": 9, "the rest": 2}, "shares_of_the_lowest_empty_state_percent": {"Te 5p": 53, "S 3p": 20, "In 5p": 6, "In 5s": 2, "Ag 4d": 1, "the rest": 18}}, "ground_state": {"method": "r²SCAN", "program": "our DFT code", "energy_above_hull_meV_per_atom": 35, "magnetic_order": "none"}, "notes_on_the_results": {"notes": ["Part of In 5p lies far down, among the s bands, which pull its lower mark down to −13.7 eV, and can pull its centre too, which comes out at −6.68 eV, so neither is given as a value.", "Part of Te 5p lies far down, among the s bands, which pull its lower mark down to −11.1 eV, and can pull its centre too, which comes out at −5.09 eV, so neither is given as a value."]}, "run_times": {"this_property": ["Our DFT code, r²SCAN single point with density of states (14 atoms, 6×6×6 k-mesh, 10×10×10 k-mesh for the density of states): 37 s on 16 vCPUs (AMD EPYC)."]}}